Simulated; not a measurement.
{"film": "amorphous GeO₂", "guest": "Ru", "method": "Plane-wave PAW DFT in our DFT code, at Γ, in fixed periodic cells with one added atom of the guest. Many starts were proposed by a learned potential, and r²SCAN found every structure here, with a cutoff of 330 eV, coarse grids and a held total spin. Energies are single points at those structures, with a free spin and the program's search for lower electronic states, in r²SCAN, r²SCAN+rVV10 and PBEsol at 570 eV, and in HSE06 and DD-PBE0 at 510 eV. (The cutoffs are smooth, and the program's warnings quote their upper ends, 10% higher.) Another method may prefer another site, spin or path than r²SCAN's. DD-PBE0 is PBE0 with 1/ε∞ of exact exchange, here 0.4. A full shell with a wide gap was tested for a magnetic state only in r²SCAN. There is no spin–orbit coupling, and no thermal or zero-point term. A cell's highest filled and lowest empty Kohn–Sham levels are given where they lie at the guest, shifted for its images, which can put them outside the gap.", "cells": "The film is modelled by 6 periodic cells, with no surface, which were chosen from 11 for a low energy and a wide gap. First the learned potential PET-MAD-S 1.6 quenched them from the melt at a median rate of about 60 K/ps, with springs to keep hot anions from pairing. r²SCAN, in an earlier build of our DFT code, then aged each by keeping whichever of over 100 local disturbances lowered it, and r²SCAN+rVV10 relaxed it to zero stress. This record uses 2 of them.", "check_against_measurements": "We found no measured energy of solution or charge level to check these against. Ten ions' bonds in silica, two silicate glasses and As₂Se₃ were a mean of 3.7% from those in X-ray absorption, and mostly too long, which missed our mark of 3%. The measured ions have compensating charges nearby, which these lack, and six are in a glass of another composition.", "known_errors": "Cells scatter by a median 0.14 eV, and in 10 trials another seed's first search moved the stablest energy by a mean of 0.15 eV (each about 6% of a typical one), and at worst by 0.65 eV. In cells four times as large, 9 energies at charge +1 moved by a mean of 0.02 eV (about 1%), 16 at +2 by 0.10 eV (2%), and 10 at higher charges by 0.25 eV (5%), and at worst by 0.53 eV. About a tenth of charged sites have a potential that is centred away from the guest, and can be further off. VASP's r²SCAN, at the same structures, differed from 21 energies of solution by a mean of 0.04 eV (1.5%). A search twice as hard found a site over 0.1 eV lower for 16 of 81 charges, and ended that much higher for 3. Real films have rarer and deeper sites, and other defects, than a few small cells do, and their density may differ.", "film_alone": {"atoms_in_a_cell": {"Ge": 36, "O": 72}, "density_g_per_cm3": 3.45, "r²SCAN_permittivity_at_Γ_as_a_median_of_three_cells": {"static": 5.12, "optical": 2.5}, "gap_at_Γ_eV": {"r²SCAN": 4.08, "r²SCAN+rVV10": 4.04, "PBEsol": 3.39, "HSE06": 5.33, "DD-PBE0": 7.73}}, "definitions": "An energy of solution is that of moving one atom from its own crystal (hcp Ru, relaxed in each semilocal method on a dense mesh), or from the vacuum, to the lowest site found in a cell. Any electrons go to or from the middle of that method's gap. A real contact sets another Fermi level, and each eV higher adds the charge × 1 eV, so a negative energy needn't mean that the metal dissolves. A charge is the whole cell's, and needn't be the guest's oxidation state. Its images are corrected by Kumagai and Oba's scheme. Charges from −1 to +3 were tried. A learned potential relaxed over 100 starts in a cell, in its voids and its bonds, and at each charge r²SCAN relaxed the lowest few and some others. The guest replaces no atom, so a slow reaction with the film could end lower. A charge has values only if r²SCAN leaves no loose electron, hole or spin in the film in at least half of the cells, though the film's own bonds may take up or give a pair of electrons. A level under 0 or over the gap lies in a band. Two of the film's atoms count as bonded up to 0.33 Å over their covalent radii's sum, unless both are Si, Ge, B or P and they share two or more N, O or C neighbours. A bond is listed as broken or made only if their distance also changes by over 0.5 Å, and a metal's contacts with metals, Si or Ge aren't listed.", "stablest_charge_at_mid-gap": {"r²SCAN": "+1", "r²SCAN+rVV10": "+1", "PBEsol": "+1", "DD-PBE0": "+2"}, "its_mean_energy_of_solution_eV": {"from_its_crystal": {"r²SCAN": 2.11, "r²SCAN+rVV10": 2.11, "PBEsol": 2.39}, "from_the_free_atom": {"r²SCAN": -4.16, "r²SCAN+rVV10": -4.56, "PBEsol": -5.38, "HSE06": -3.75, "DD-PBE0": -4.13}}, "references'_moments_μB": {"the_free_atom": 4.0}, "mean_charge_levels_over_the_valence_edge_eV": {"r²SCAN": {"+3/+2": 0.72, "+2/+1": 1.57, "+1/0": 2.46, "0/−1": 3.2}, "r²SCAN+rVV10": {"+3/+2": 0.72, "+2/+1": 1.58, "+1/0": 2.49, "0/−1": 3.19}, "PBEsol": {"+3/+1": 0.76, "+1/0": 2.28, "0/−1": 2.78}, "HSE06": {"+3/+2": 1.37, "+2/+1": 2.64, "+1/0": 3.64, "0/−1": 4.03}, "DD-PBE0": {"+3/+2": 2.43, "+2/+1": 4.5, "+1/0": 5.25, "0/−1": 5.43}}, "methods_agree_on": {"the_stablest_charge": false, "the_sign_from_its_crystal": true, "the_sign_from_the_free_atom": true}, "by_charge": {"−1": {"mean_from_its_crystal_eV": {"r²SCAN": 3.69, "r²SCAN+rVV10": 3.75, "PBEsol": 4.05}, "mean_from_the_free_atom_eV": {"r²SCAN": -2.59, "r²SCAN+rVV10": -2.92, "PBEsol": -3.72, "HSE06": -1.42, "DD-PBE0": -0.54}, "r²SCAN_lowest_sites": {"cell 1": {"from_its_crystal_eV": 3.52, "charge_correction_in_that_eV": 0.28, "film's_bonds_changed": {"broken": {"Ge–O": 2}}, "neighbours_Å": "O 1.97, O 1.98, Ge 2.36, Ge 2.42, O 2.43", "guest's_Bader_charge_e": 0.69, "cell's_moment_μB": 1.0, "guest's_Hirshfeld_moment_μB": 0.79, "highest_filled_level": {"over_the_film's_valence_edge_eV": 3.38, "share_on_the_guest": 0.68}, "lowest_empty_level": {"over_the_film's_valence_edge_eV": 4.62, "share_on_the_guest": 0.66}, "atoms_within_3.6_Å_of_the_guest_xyz": "O -1.50 -0.71 -1.06; O 0.63 1.43 1.22; Ge 1.08 1.01 -1.84; Ge 1.04 -2.10 -0.60; O -1.70 -0.83 1.52; Ge -2.82 -0.87 0.07; O 0.02 2.00 -2.92; O 2.37 2.21 -1.42; O 2.70 -1.98 -1.28; O 1.26 -3.27 0.75"}, "cell 2": {"charge_correction_in_that_eV": 0.23, "film's_bonds_changed": {"broken": {"Ge–O": 4}, "made": {"Ge–O": 2}}, "guest's_Bader_charge_e": 0.69, "cell's_moment_μB": 1.0, "guest's_Hirshfeld_moment_μB": 0.85, "highest_filled_level": {"over_the_film's_valence_edge_eV": 3.4, "share_on_the_guest": 0.61}, "lowest_empty_level": {"over_the_film's_valence_edge_eV": 4.43, "share_on_the_guest": 0.71}}}}, "0": {"mean_from_its_crystal_eV": {"r²SCAN": 2.53, "r²SCAN+rVV10": 2.58, "PBEsol": 2.97}, "mean_from_the_free_atom_eV": {"r²SCAN": -3.75, "r²SCAN+rVV10": -4.09, "PBEsol": -4.8, "HSE06": -2.78, "DD-PBE0": -2.11}, "r²SCAN_lowest_sites": {"cell 1": {"from_its_crystal_eV": 2.44, "film's_bonds_changed": {"broken": {"Ge–O": 2}}, "neighbours_Å": "O 1.90, O 1.91, Ge 2.44, Ge 2.47, O 2.49", "guest's_Bader_charge_e": 0.88, "cell's_moment_μB": 2.0, "guest's_Hirshfeld_moment_μB": 1.51, "highest_filled_level": {"over_the_film's_valence_edge_eV": 1.41, "share_on_the_guest": 0.5}, "lowest_empty_level": {"over_the_film's_valence_edge_eV": 3.02, "share_on_the_guest": 0.65}}, "cell 2": {"film's_bonds_changed": {"broken": {"Ge–O": 4}, "made": {"Ge–O": 2}}, "neighbours_Å": "O 1.86, O 1.87, Ge 2.39, Ge 2.48, O 2.66", "guest's_Bader_charge_e": 0.91, "cell's_moment_μB": 2.0, "guest's_Hirshfeld_moment_μB": 1.49, "highest_filled_level": {"over_the_film's_valence_edge_eV": 1.27, "share_on_the_guest": 0.49}, "lowest_empty_level": {"over_the_film's_valence_edge_eV": 3.17, "share_on_the_guest": 0.63}}}}, "+1": {"mean_from_its_crystal_eV": {"r²SCAN": 2.11, "r²SCAN+rVV10": 2.11, "PBEsol": 2.39}, "mean_from_the_free_atom_eV": {"r²SCAN": -4.16, "r²SCAN+rVV10": -4.56, "PBEsol": -5.38, "HSE06": -3.75, "DD-PBE0": -3.49}, "r²SCAN_lowest_sites": {"cell 1": {"from_its_crystal_eV": 2.18, "charge_correction_in_that_eV": 0.31, "film's_bonds_changed": {"broken": {"Ge–O": 1}}, "neighbours_Å": "O 2.00, O 2.09, O 2.10, O 2.14, Ge 2.34, O 2.39", "guest's_Bader_charge_e": 0.97, "cell's_moment_μB": 1.0, "guest's_Hirshfeld_moment_μB": 0.85, "highest_filled_level": {"over_the_film's_valence_edge_eV": 1.6, "share_on_the_guest": 0.72}, "lowest_empty_level": {"over_the_film's_valence_edge_eV": 2.84, "share_on_the_guest": 0.7}, "atoms_within_3.6_Å_of_the_guest_xyz": "O 0.41 -1.59 -1.14; O -0.82 1.56 1.13; O 0.94 -0.44 1.82; O -0.59 0.68 -1.94; Ge 2.23 -0.20 -0.69; O -1.91 -1.35 0.49; Ge -2.34 0.40 -2.12; Ge 2.35 0.69 2.07; Ge -2.20 2.37 0.28; Ge 0.68 0.27 -3.17; Ge 0.39 -3.20 -0.47; Ge 0.47 -2.01 2.53; O -2.97 1.17 -0.68; O 2.24 0.30 -2.39; O 3.16 0.78 0.53; O 0.63 -3.21 1.29; O 3.01 -1.78 -0.57; Ge -0.20 2.37 2.64; Ge -2.45 -2.44 -0.83"}, "cell 2": {"charge_correction_in_that_eV": 0.3, "film's_bonds_changed": {"broken": {"Ge–O": 1}}, "neighbours_Å": "O 1.93, O 2.05, O 2.10, O 2.10, O 2.13, O 2.15", "guest's_Bader_charge_e": 1.56, "cell's_moment_μB": 1.0, "guest's_Hirshfeld_moment_μB": 0.76, "highest_filled_level": {"over_the_film's_valence_edge_eV": 1.53, "share_on_the_guest": 0.64}, "lowest_empty_level": {"over_the_film's_valence_edge_eV": 2.72, "share_on_the_guest": 0.69}}}}, "+3": {"mean_from_its_crystal_eV": {"r²SCAN": 3.9, "r²SCAN+rVV10": 3.84, "PBEsol": 4.26}, "mean_from_the_free_atom_eV": {"r²SCAN": -2.37, "r²SCAN+rVV10": -2.83, "PBEsol": -3.51, "HSE06": -2.43, "DD-PBE0": -2.7}, "r²SCAN_lowest_sites": {"cell 1": {"from_its_crystal_eV": 3.81, "charge_correction_in_that_eV": 2.58, "film's_bonds_changed": "none", "guest's_Bader_charge_e": 1.59, "cell's_moment_μB": 1.0, "guest's_Hirshfeld_moment_μB": 0.81, "highest_filled_level": {"over_the_film's_valence_edge_eV": -0.8, "share_on_the_guest": 0.69}, "lowest_empty_level": {"over_the_film's_valence_edge_eV": 0.24, "share_on_the_guest": 0.73}, "atoms_within_3.6_Å_of_the_guest_xyz": "O 0.75 -0.51 1.78; O -0.78 1.59 0.96; O 0.90 -1.56 -0.95; O -1.65 -1.25 0.32; O 2.00 0.66 -0.03; O -0.43 0.68 -1.97; Ge 2.43 -0.64 -1.22; Ge 2.21 0.55 1.81; Ge -2.20 0.48 -2.29; O -2.88 1.19 -0.85; Ge -2.13 2.45 0.06; Ge 0.49 -2.12 2.56; Ge 0.60 -3.29 -0.44; Ge -2.23 -2.36 -1.05; Ge -2.40 -1.40 2.02; Ge -0.12 2.41 2.48; Ge 0.66 0.38 -3.42; O 1.61 2.05 2.43; O 2.27 0.04 -2.78"}, "cell 2": {"charge_correction_in_that_eV": 2.21, "film's_bonds_changed": {"broken": {"Ge–O": 1}, "made": {"Ge–O": 1}}, "neighbours_Å": "O 1.81, O 2.10, O 2.25, O 2.33, O 2.33", "guest's_Bader_charge_e": 1.59, "cell's_moment_μB": 3.0, "guest's_Hirshfeld_moment_μB": 2.36, "highest_filled_level": {"over_the_film's_valence_edge_eV": -0.85, "share_on_the_guest": 0.8}, "lowest_empty_level": {"over_the_film's_valence_edge_eV": 0.55, "share_on_the_guest": 0.72}}}}}, "doubts": ["The cells are too small for a higher charge, which may be stabler.", "Some of these results are doubtful; see the notes after them."], "notes_on_the_results": {"doubts": ["At charge +2, the cells' sites rank quite differently in PBEsol than in r²SCAN, so the mean there is probably too high, and its levels unsure."]}, "run_times": ["the guest's starting places, by geometry alone, 2 runs: 12 to 15 s each on 4 vCPUs (AMD EPYC).", "relaxations with a learned potential, and not DFT, 20 runs (109 atoms): 3 to 32 s each on one shared H100.", "relaxations at each charge, in r²SCAN at the searches' cutoff, in our DFT code, 2 runs (109 atoms): 310 to 337 s each on one H200.", "single points in r²SCAN, then r²SCAN+rVV10, then PBEsol, with the search for lower states, in our DFT code, 12 runs (108 to 109 atoms): 54 to 480 s each on 8 vCPUs (AMD EPYC, Intel Xeon).", "single points in HSE06, then DD-PBE0, with the search for lower states, in our DFT code, 2 runs (108 atoms): 15 s each on one H200.", "single points in HSE06, then DD-PBE0, with the search for lower states, in our DFT code, 10 runs (109 atoms): 38 to 66 s each on one H100.", "relaxations of the film with the guest taken out, in r²SCAN at the searches' cutoff, in our DFT code, 2 runs (108 atoms): 898 to 1,937 s each on 4 vCPUs (Intel Xeon).", "single points in r²SCAN, with the search for lower states, in our DFT code, 2 runs (108 atoms): 111 to 149 s each on 8 vCPUs (AMD EPYC 9755, Intel Xeon).", "the free atom in r²SCAN, in our DFT code (1 atoms): 29 s on 8 vCPUs (AMD EPYC).", "the free atom in r²SCAN+rVV10, in our DFT code (1 atoms): 34 s on 8 vCPUs (AMD EPYC).", "the free atom in PBEsol, in our DFT code (1 atoms): 9 s on 8 vCPUs (AMD EPYC).", "the free atom in HSE06, in our DFT code (1 atoms): 70 s on 8 vCPUs (AMD EPYC).", "the free atom in DD-PBE0, in our DFT code (1 atoms): 137 s on 8 vCPUs (AMD EPYC).", "the guest's own crystal, relaxed in r²SCAN, in our DFT code (2 atoms): 16 s on 8 vCPUs (AMD EPYC).", "the guest's own crystal, relaxed in r²SCAN+rVV10, in our DFT code (2 atoms): 17 s on 8 vCPUs (AMD EPYC).", "the guest's own crystal, relaxed in PBEsol, in our DFT code (2 atoms): 9 s on 8 vCPUs (AMD EPYC)."]}